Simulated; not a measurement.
{"formula": "TiTaAl", "space_group": "Pnma", "property": "Bader charges", "method": {"name": "r²SCAN, with Bader's analysis of the density", "program": "our DFT code", "known_error": "In our tests on over 100 crystals, our DFT code's and VASP's mean charges of an element differed by 0.01 e in the median, and by about 0.3 e at most, in perchlorates, where our DFT code's match a calculation with all the electrons."}, "notes": ["A Bader charge is not an oxidation state: in a salt it's usually smaller, and in an alloy it also counts how the atoms share the space.", "Our own script averages the atoms' charges, and gives any maximum of the density on a bond between two like atoms of a non-metal or metalloid to those atoms.", "Electrons between the atoms, as in an electride, count as an atom's unless the density has a maximum there.", "The values leave out spin–orbit coupling."], "caution": "The crystal's structure or ground state is in some doubt; see the notes after the results.", "values": {"mean_charges_e": {"Ti": 1.03, "Ta": -0.78, "Al": -0.25}, "mean_basin_volumes_Å3": {"Ti": 11.8, "Ta": 22.7, "Al": 15.8}}, "structure": {"cell": {"a": 5.335, "b": 4.487, "c": 8.423}, "sites": [["Ti", "4c", 0.1129, 0.25, 0.1882], ["Ta", "4c", 0.1538, 0.25, 0.5243], ["Al", "4c", 0.1789, 0.25, 0.8513]], "relaxed_in": "r²SCAN", "starting_structure": "a calculated one from the Open Quantum Materials Database"}, "ground_state": {"method": "r²SCAN", "program": "our DFT code", "energy_above_hull_meV_per_atom": 64, "magnetic_order": "none"}, "notes_on_the_results": {"notes": ["The remaining notes are on the crystal's structure and ground state.", "The crystal lies 64 meV per atom above another structure of this formula, one built by analogy with a form of TiTaGa, in space group P6_3/mmc."]}, "run_times": {"this_property": ["Our DFT code, r²SCAN single point with Bader charges (12 atoms, 450 k-points): 19 s on 16 vCPUs (Intel Xeon)."]}}